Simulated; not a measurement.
{"formula": "ScSbSe3", "space_group": "P2_1/m", "property": "doping limits", "method": {"name": "r²SCAN+rVV10 supercells of the charged native defects, at one k-point, corrected for their size, and set against HSE06's band edges", "program": "VASP 6.6.1, with our DFT code for the band edges and the permittivity, and pydefect 0.10.1 for the correction", "known_error": "Where two crystals' limits differed by 0.75 eV or more, the one with the lower value had reached the higher measured carrier density in 26 of 26 p-type pairs, mostly against three oxides, and 36 of 47 n-type ones, and in wide gaps the limits can be too hopeful by 0.7 eV or more."}, "notes": ["The limits are from vacancies of Sc, Sb and Se; interstitial Sc, Sb and Se; the antisites Se on Sc, Se on Sb, Sc on Se, Sb on Sc and Sb on Se. Net charges are in brackets, with any spin. With its electrons paired, each is taken at its usual charges, or, if it has none, at growing charges of both signs, up to one that is too great for it, and beyond 4 only as far as its ions' full charges lead. Unpaired electrons are tried where one of those states has a level for them. A listed state needn't be the defect's stable one anywhere in the gap, and at a high charge may include carriers that the host traps beside it. The supercell has 50 atoms, and its images lie 10.5 Å apart. There, at one mean-value k-point, away from Γ, VASP relaxed 76 defect structures with PBEsol, and then, with r²SCAN+rVV10, each defect's best at each charge that it held. A relaxation stops, often at its first step in the second functional, once it is predicted to gain under 4 meV more in the first or 8 meV in the second, and that gain is counted. One that runs out of steps may have up to 50 meV left. The size correction (after Kumagai and Oba) uses a static permittivity of 8 to 26 by axis.", "A limit is the Fermi level at which the first of these native defects costs nothing, and says nothing of whether a dopant dissolves or is shallow.", "The remaining notes are on the crystal's structure and ground state.", "Without spin–orbit coupling, a narrow gap in r²SCAN+rVV10 of a compound of Sb, Te, Hg or Tl can be too wide as well as too narrow."], "caution": "Some of these results are doubtful; see the notes after them.", "values": {"host_band_gap_eV": 1.13, "p_type_limit_above_valence_band_eV": -0.56, "n_type_limit_below_conduction_band_eV": 0.58, "growth_for_these_limits": "the best for each doping"}, "structure": {"cell": {"a": 7.007, "b": 3.888, "c": 9.657, "beta": 89.94}, "sites": [["Sc", "2e", 0.0688, 0.25, 0.326], ["Sb", "2e", 0.4195, 0.25, 0.7017], ["Se", "2e", 0.0876, 0.25, 0.8323], ["Se", "2e", 0.397, 0.25, 0.1587], ["Se", "2e", 0.7772, 0.25, 0.5095]], "relaxed_in": "r²SCAN+rVV10", "starting_structure": "a calculated one from the Alexandria database"}, "ground_state": {"method": "r²SCAN+rVV10", "program": "our DFT code", "energy_above_hull_meV_per_atom": 27, "magnetic_order": "none"}, "notes_on_the_results": {"notes": ["Aligned by the mean electrostatic potential, HSE06's valence-band top lies 0.10 eV below r²SCAN+rVV10's, and its conduction-band bottom 0.26 eV above r²SCAN+rVV10's, whose gap is 0.78 eV with the supercell's settings. These values leave out spin–orbit coupling, which narrows the ground state's gap by 0.04 eV. The chemical potentials are bounded by the crystal's competing phases, calculated in our DFT code with r²SCAN+rVV10 at 0 K. Any lower form of its own formula is ignored. These energies put the crystal 27 meV per atom above its competing phases of other formulas, which is within the functional's error, so it is taken as level with them, which narrows the chemical potentials' range or fixes them.", "p-type limit: −0.56 eV, counted from the valence-band top into the gap, and so inside the band. Only with the Fermi level there would interstitial Sc (3+) cost nothing. This is with chemical potentials, counted from the elements at 0 K, of −4.94 eV for Sc, −0.72 eV for Sb and 0.00 eV for Se, in equilibrium with elemental Se, solid Sb₂Se₃ from the Materials Project and solid Sc₂Se₃ from the Materials Project.", "In that growth, with the Fermi level at the valence-band top, the formation energies, in the order in which the donors would pin it, are 1.69 eV for interstitial Sc (3+), 1.89 eV for interstitial Sb (3+), 1.06 eV for Se on Sb (+), 1.08 eV for Se on Sc (+), 2.17 eV for the Se vacancy (2+), 2.44 eV for interstitial Sb (2+, spin 1/2), 2.71 eV for interstitial Sc (2+, spin 1/2), 7.14 eV for Sc on Se (5+), 6.23 eV for Sc on Se (4+, spin 1/2), 5.71 eV for Sc on Se (3+), 2.33 eV for the Se vacancy (+, spin 1/2), 5.44 eV for Sc on Se (2+, spin 1/2) and 5.32 eV for Sc on Se (+). Where a defect costs more at a greater charge, by these energies it never takes that charge with the Fermi level in the gap. Interstitial Sc (3+) has 6 Se at 2.71 to 2.82 Å.", "n-type limit: 0.58 eV, counted from the conduction-band bottom into the gap. With the Fermi level there, the Sc vacancy (3−) costs nothing. This is with chemical potentials, counted from the elements at 0 K, of −4.22 eV for Sc, 0.00 eV for Sb and −0.48 eV for Se, in equilibrium with elemental Sb, solid Sb₂Se₃ from the Materials Project and solid Sc₂Se₃ from the Materials Project.", "In that growth, with the Fermi level at the conduction-band bottom, the formation energies, in the order in which the acceptors would pin it, are −1.75 eV for the Sc vacancy (3−), −1.42 eV for the Sb vacancy (3−), −0.64 eV for Se on Sc (3−), −0.38 eV for Se on Sc (5−), 0.13 eV for Sb on Se (−), 0.71 eV for interstitial Se (2−), 1.73 eV for the Se vacancy (2−), 1.02 eV for Se on Sc (−), 3.59 eV for Sc on Se (3−, spin 1), 1.61 eV for the Se vacancy (−, spin 1/2), 1.86 eV for interstitial Se (−, spin 1/2), 3.77 eV for Sc on Se (2−, spin 1/2) and 2.75 eV for Sc on Se (−). Where a defect costs more at a greater charge, by these energies it never takes that charge with the Fermi level in the gap. Around the Sc vacancy (3−), its 6 nearest Se (at first 2.70 to 2.81 Å away) move about 0.1 Å outwards.", "Interstitial Sb (5+), interstitial Sb (4+), Se on Sc (3+), Se on Sc (2+), Sb on Sc (2+) and Sb on Sc (+) are left out, since each doesn't hold that charge here, and takes electrons from the valence band or from distant atoms. Whether a defect holds a charge was tested only in PBEsol or r²SCAN, so a state that is left out might be held with the Fermi level between r²SCAN's band edge and HSE06's. The p-type limit lies beyond r²SCAN's own band edge, so such a state could pin the Fermi level sooner. A hole or an electron in a wide orbital that is made of a band's own states is taken to move with that band's edge from r²SCAN to HSE06. The formation energies above include that change, which is 0.10 eV for the Se vacancy (+, spin 1/2), 0.26 eV for interstitial Sc (2+, spin 1/2), 0.51 eV for the Se vacancy (2−), 0.26 eV for the Se vacancy (−, spin 1/2) and 0.10 eV for interstitial Se (−, spin 1/2)."]}, "run_times": {"this_property": ["Our DFT code, r²SCAN single point, 2 runs (10 atoms): 7 s (36 k-points) and 13 s (144 k-points) on 4 vCPUs (AMD EPYC).", "Our DFT code, r²SCAN single point with band energies (10 atoms, 96 k-points, bands at 139 k-points): 12 s on 16 vCPUs (AMD EPYC).", "Our DFT code, r²SCAN single point with band energies, 2 runs (10 atoms): 13 s (72 k-points, bands at 4 k-points) and 18 s (96 k-points, bands at 40 k-points) on 4 vCPUs (AMD EPYC).", "Our DFT code, HSE06 single point with band energies (10 atoms, 72 k-points, bands at 2 k-points): 2.9 min on 16 vCPUs (AMD EPYC).", "Our DFT code, r²SCAN DFPT Γ-point phonons, permittivity and Born charges with their ground state (10 atoms, 96 k-points, further k-points of its own for the field's response): 82 s on 16 vCPUs (AMD EPYC).", "pydefect, finite-size charge corrections, 104 runs: 2 to 4 s each on 4 vCPUs, summing to 4.0 min.", "Its runs, timed or not, include those on the perfect crystal, and any on an element, but not those behind its hull of competing phases."]}}